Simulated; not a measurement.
{"formula": "Pb2CdUO6", "space_group": "P2_1/c", "property": "orbital make-up of the electronic states", "method": {"name": "r²SCAN, with Löwdin's projections of the states", "program": "our DFT code", "known_error": "In our tests on 61 crystals, our DFT code and VASP agreed within 0.05 eV on a centre and 1 point on a share nine times in ten, but another choice of orbitals often changes a share by 10 to 60% of itself, and typically moves a centre by 0.1 eV, or by 0.3 for an early metal's d and 0.7 for a metal's p."}, "notes": ["Our DFT code projects the states on free atoms' orbitals, made orthogonal by Löwdin's method, and our own script averages over energy, so counts and shares are approximate.", "A shell's centre is the mean energy of the middle 80% of its filled states, over all its element's atoms, and its marks are the means around their 10% and 90% points. Its count includes its share of the bonds, so a formally empty shell has one too.", "What a shell has below the lowest energy that is counted, as in the 2s bands of N, O and F, is left out, so its count can be short.", "In our tests against measurement (in arXiv:1505.05245 and arXiv:2007.11150), r²SCAN put the d states of Zn and Cd 1.6 to 3.2 eV too high.", "Energies are from the valence-band top, and states are counted down to −12 eV, or −17 for Pb 6s and Cd 4d. A shell may have gaps between its marks, so its centre is a mean and needn't be a level. Weight in a distant band can pull a mark far out, and the centre too.", "In reality the 5f states of U are much changed by spin–orbit coupling and by correlation, which are left out, so their figures are only a rough guide.", "The shares of the highest filled and the lowest empty state are means over any states that are degenerate with them. Those within 0.3 eV can differ, since a flatter band nearby can outweigh that state.", "The rest of the states lies in shells that aren't named, such as most elements' outer s, or in no orbital, as between the atoms. Most metals' empty p shells aren't projected on, so their neighbours' counts and shares take in part of that weight.", "The d shell of U is wide enough to take in part of the neighbours' states, so its weight in the filled states can be too high.", "These states are calculated without spin–orbit coupling, which would split Pb 6p.", "The remaining notes are on the crystal's structure and ground state.", "Where empty 5f levels set the gap, that in r²SCAN can be far narrower than a hybrid functional's, and we haven't tested it against measurement.", "With spin–orbit coupling a gap in r²SCAN is usually too narrow, so it needn't be nearer the real one than the gap without."], "values": {"filled_shells": {"Pb 6s": {"electrons_per_atom": 1.8, "centre_eV": -5.48, "lower_mark_eV": -7.5, "upper_mark_eV": -0.5}, "Pb 6p": {"electrons_per_atom": 0.9, "centre_eV": -2.97, "lower_mark_eV": -4.5, "upper_mark_eV": -1.2}, "Cd 4d": {"electrons_per_atom": 9.9, "centre_eV": -6.6, "lower_mark_eV": -7.0, "upper_mark_eV": -5.2}, "U 6d": {"electrons_per_atom": 1.7, "centre_eV": -3.77, "lower_mark_eV": -7.0, "upper_mark_eV": -1.8}, "U 5f": {"electrons_per_atom": 2.5, "centre_eV": -1.93, "lower_mark_eV": -3.5, "upper_mark_eV": -0.5}, "O 2p": {"electrons_per_atom": 4.8, "centre_eV": -2.22, "lower_mark_eV": -4.6, "upper_mark_eV": -0.6}}, "shares_within_0.3_eV_of_the_valence_band_top_percent": {"O 2p": 71, "Pb 6s": 14, "U 5f": 6, "Pb 6p": 1, "Cd 4d": 1, "U 6d": 1, "the rest": 5}, "shares_within_0.3_eV_of_the_conduction_band_bottom_percent": {"U 5f": 97, "Pb 6p": 1, "O 2p": 1, "Pb 6s": 1}, "shares_of_the_highest_filled_state_percent": {"O 2p": 71, "Pb 6s": 17, "U 5f": 7, "Pb 6p": 1, "the rest": 4}, "shares_of_the_lowest_empty_state_percent": {"U 5f": 97, "Pb 6p": 2, "O 2p": 1}}, "structure": {"cell": {"a": 5.884, "b": 6.1, "c": 10.408, "beta": 124.46}, "sites": [["Pb", "4e", 0.2453, 0.0462, 0.7341], ["Cd", "2a", 0, 0, 0], ["U", "2d", 0.5, 0, 0.5], ["O", "4e", 0.1672, 0.1742, 0.4751], ["O", "4e", 0.2774, 0.7255, 0.4518], ["O", "4e", 0.3497, 0.0415, 0.2577]], "relaxed_in": "r²SCAN", "starting_structure": "a calculated one from the Materials Project"}, "ground_state": {"method": "r²SCAN", "program": "our DFT code", "energy_above_hull_meV_per_atom": 20, "magnetic_order": "none"}, "run_times": {"this_property": ["Our DFT code, r²SCAN single point with density of states (20 atoms, 60 k-points, 630-point k-mesh for the density of states): 58 s on 16 vCPUs (AMD EPYC)."]}}